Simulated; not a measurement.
{"material": "amorphous SiO₂/largely crystalline HfO₂ with an oxide layer of 75% Ba and 25% Sr", "family": "dipole layers between amorphous silica and largely crystalline hafnia", "design": {"dopant": "Sr", "codopant": "Ba", "share": 75}, "added_cations_1e14_per_cm2": {"Ba": 5.44, "Sr": 1.81}, "method": "Learned potentials made this structure. NEP89 quenched the two films, and PET-MAD relaxed them, and then, with every mass set to 25 u, melted the middle of the stack at 5000 K, held it at 3200 K for 4.5 ps, cooled it to 1400 K in 9 ps and then to 100 K, and relaxed it. r²SCAN at 500 eV (PAW, Γ point, dipole correction) then relaxed it for up to 12 steps, towards 0.12 eV/Å. Atoms tagged 0 stayed where the potentials put them, and those tagged 2 moved as one body. The undoped stacks' and crystalline oxides' values were calculated beforehand in the DFT code, with the same PAW files. A threshold shift is the vacuum step of a blank, which is the same stack with a layer of HfO₂, less this stack's.", "check_against_measurements": "This method missed its check: for six elements, differences between mean shifts were 0.32 V off, where 0.25 was allowed and predicting no change gives 0.44. That supports a large change's direction, and not its size. The other quantities are unchecked. No measured shift was compared for Ba. Measured with Sr alone, in other stacks: the most negative of five caps of unknown dose (Kirsch et al., Applied Physics Letters, 2008), whose shifts were 0.25 to 0.6 V in size (Sivasubramani et al., VLSI Symposium 2007).", "limits": "There is no silicon channel, gate metal or fixed charge, and the layer was put at the interface by hand. The potentials have no explicit long-range electrostatics. PET-MAD's energies favour large dipoles more than r²SCAN's do, so it probably exaggerates differences between layers. The slab's free faces can set its gap. The melt's height is fixed by an assumed volume for each oxide, which the added thickness mostly repeats.", "note": "This is one small glass. Its step scatters from glass to glass by 0.6 to 1.2 V, depending on the layer, so only the mean of many is a prediction. A state's shares are as the DFT code divides it among the atoms, and another division would give other shares.", "zero_of_the_shifts": "The blank only adds HfO₂ to HfO₂, which should shift nothing, yet its vacuum step lies 0.26 ± 0.05 V from that of the stack with no layer, for an unknown cause. So the zero of these shifts is unsure by about that much, and those from the blank were mostly more negative than the measured ones.", "threshold_shift_of_all_cells_V": {"mean": -1.369, "standard_error": 0.078, "cells": 128, "mean_from_the_stack_with_no_layer": -1.104}, "r2SCAN": {"vacuum_step_hafnia_less_silica_eV": 0.045, "slab_gap_eV": 3.761, "highest_filled_state_shares": {"O": 0.93, "Si": 0.0, "Hf": 0.03, "Ba": 0.03, "Sr": 0.0}, "lowest_empty_state_shares": {"O": 0.64, "Si": 0.31, "Hf": 0.01, "Ba": 0.04, "Sr": 0.0}, "threshold_shift_V": -0.813, "largest_force_left_eV_per_angstrom": 0.113, "dopants": {"Ba": {"effective_coordination_number": 5.71, "oxygen_bond_angstrom": 2.706, "share_of_its_oxygens_on_Si": 0.64, "share_of_its_oxygens_on_Hf": 0.48}, "Sr": {"effective_coordination_number": 5.54, "oxygen_bond_angstrom": 2.551, "share_of_its_oxygens_on_Si": 0.55, "share_of_its_oxygens_on_Hf": 0.73}}, "Si_O_Si_bridges": 41, "oxygens_on_one_Si": 13, "O_O_bonds": 0}, "structure_from_the_learned_potentials": {"cell_angstrom": [10.5, 10.5, 30.0], "elements": "O Si Si O O Si Si O O Si O O O O O O Si Si O O O O O Si O O O O O Si O O Si Si Si O O O O O Si O Si O O Si O Si O O O O O O Si Si Si O Si O Si O O O O O Si Si Si O O O O O Hf O O O O O Hf O Hf O Hf O O O O Hf O O O O O Hf O Hf Hf O Hf O O Hf Hf O O O O Hf O O Hf O O Hf Hf O Hf Hf O Hf Hf O O O Hf O O O O Hf O Hf O O Hf Hf O O O O O O O O Ba Ba Ba Ba Sr Ba O Sr O O O O Ba O", "tags": "1000100101101101111100110000111110100111001011001001100111001011001001112222122121212212112222211222212112121122122112121111112121122112221111111111111111111111", "positions_angstrom": [[0.553, 2.881, 11.0], [0.858, 0.258, 6.848], [0.683, 7.931, 6.5], [0.767, 7.976, 8.13], [4.104, 8.664, 11.848], [5.648, 7.048, 6.755], [1.409, 3.101, 6.913], [5.146, 3.407, 12.071], [6.904, 7.275, 5.702], [0.614, 0.018, 13.277], [10.038, 9.348, 12.778], [8.52, 2.298, 8.375], [0.967, 0.038, 14.823], [5.613, 0.292, 12.338], [2.857, 6.079, 8.22], [2.027, 10.378, 12.402], [9.573, 6.512, 16.187], [4.674, 3.034, 10.634], [8.826, 7.808, 11.284], [1.858, 7.849, 12.938], [10.346, 3.455, 6.655], [1.143, 9.414, 5.966], [10.246, 1.27, 12.768], [9.232, 9.352, 11.352], [4.306, 6.373, 6.099], [8.108, 4.556, 7.154], [7.948, 8.412, 7.787], [8.141, 2.042, 5.902], [7.99, 10.379, 11.41], [7.638, 2.601, 9.731], [9.606, 3.627, 13.299], [8.123, 5.442, 11.933], [4.868, 7.236, 11.781], [8.178, 8.204, 6.166], [6.42, 0.174, 11.011], [1.36, 10.481, 8.371], [1.685, 6.778, 5.972], [1.957, 8.701, 10.342], [6.209, 9.643, 9.744], [5.144, 6.704, 13.307], [8.206, 0.493, 6.456], [6.148, 6.028, 7.903], [4.602, 6.719, 14.936], [6.993, 0.261, 7.551], [6.036, 10.353, 18.552], [2.482, 8.857, 11.885], [1.627, 2.932, 8.5], [8.802, 3.104, 6.979], [10.076, 9.673, 10.022], [5.395, 8.51, 7.484], [6.852, 3.969, 9.405], [8.525, 2.547, 11.061], [2.042, 4.747, 10.33], [9.749, 0.4, 6.97], [2.838, 5.842, 6.626], [1.835, 3.144, 10.088], [7.806, 6.596, 10.935], [6.317, 7.247, 11.063], [6.639, 9.308, 8.219], [1.596, 1.596, 6.28], [9.832, 2.654, 12.062], [2.412, 4.269, 6.34], [3.935, 6.385, 10.766], [6.215, 1.735, 10.154], [9.667, 7.594, 5.977], [8.064, 9.692, 5.461], [3.351, 5.426, 9.636], [0.899, 9.18, 9.221], [7.376, 5.182, 8.471], [8.228, 6.158, 9.412], [3.11, 6.126, 14.914], [3.183, 2.301, 10.603], [4.617, 6.489, 22.728], [4.287, 8.238, 24.538], [3.138, 9.989, 24.113], [7.095, 4.739, 24.492], [8.455, 4.59, 20.332], [9.54, 8.242, 24.536], [7.138, 9.992, 22.533], [1.069, 3.977, 17.802], [0.474, 1.239, 23.006], [9.145, 5.284, 17.183], [5.731, 4.738, 23.014], [7.72, 0.848, 16.098], [3.141, 2.988, 24.11], [1.843, 4.744, 24.489], [4.588, 8.222, 15.538], [7.144, 6.483, 22.531], [6.812, 2.996, 18.449], [6.924, 10.125, 20.284], [4.614, 2.989, 22.72], [4.613, 9.992, 22.728], [9.865, 6.492, 22.723], [1.842, 1.239, 24.479], [9.539, 4.744, 24.539], [2.105, 9.927, 20.451], [3.134, 8.244, 19.95], [8.394, 6.489, 24.116], [5.729, 1.241, 23.017], [9.537, 1.235, 24.534], [8.392, 2.99, 24.121], [5.901, 4.474, 20.881], [1.889, 2.993, 22.526], [4.016, 2.92, 20.422], [2.157, 4.923, 16.401], [7.144, 2.99, 22.534], [0.86, 10.055, 18.747], [9.865, 2.993, 22.73], [3.088, 1.142, 20.076], [9.842, 0.891, 19.544], [9.858, 9.989, 22.718], [7.098, 8.239, 24.484], [10.123, 4.786, 19.023], [1.889, 9.986, 22.525], [1.893, 6.488, 22.526], [7.338, 2.98, 20.358], [7.167, 6.251, 20.338], [4.283, 1.244, 24.538], [5.444, 4.56, 17.479], [3.141, 6.488, 24.114], [5.855, 3.195, 16.016], [6.147, 1.448, 17.103], [2.118, 6.343, 20.42], [3.25, 4.756, 20.471], [0.584, 5.005, 20.822], [8.252, 1.204, 20.702], [0.48, 4.743, 23.011], [5.695, 5.831, 15.734], [1.846, 8.241, 24.483], [8.642, 6.746, 14.887], [0.971, 6.542, 18.73], [8.392, 9.988, 24.115], [7.095, 1.243, 24.493], [10.178, 8.182, 18.955], [6.277, 8.209, 20.706], [4.285, 4.735, 24.533], [0.478, 8.243, 23.008], [5.727, 8.24, 23.014], [9.62, 2.659, 18.76], [5.726, 1.493, 20.879], [6.245, 6.078, 18.608], [8.712, 9.638, 19.358], [3.69, 5.552, 17.527], [4.577, 0.71, 16.17], [8.885, 6.868, 19.574], [0.587, 6.081, 15.614], [2.513, 1.513, 17.412], [0.012, 6.056, 12.906], [7.186, 9.222, 14.8], [9.69, 2.7, 15.963], [4.854, 8.036, 18.192], [6.909, 4.494, 13.865], [4.311, 3.041, 18.482], [1.907, 8.275, 15.338], [0.619, 1.002, 20.952], [0.665, 8.298, 20.857], [9.842, 7.956, 16.946], [2.326, 3.238, 15.46], [3.906, 1.698, 13.898], [4.4, 4.162, 9.468]]}, "structure_after_r2SCAN": {"cell_angstrom": [10.5, 10.5, 30.0], "elements": "O Si Si O O Si Si O O Si O O O O O O Si Si O O O O O Si O O O O O Si O O Si Si Si O O O O O Si O Si O O Si O Si O O O O O O Si Si Si O Si O Si O O O O O Si Si Si O O O O O Hf O O O O O Hf O Hf O Hf O O O O Hf O O O O O Hf O Hf Hf O Hf O O Hf Hf O O O O Hf O O Hf O O Hf Hf O Hf Hf O Hf Hf O O O Hf O O O O Hf O Hf O O Hf Hf O O O O O O O O Ba Ba Ba Ba Sr Ba O Sr O O O O Ba O", "tags": "1000100101101101111100110000111110100111001011001001100111001011001001112222122121212212112222211222212112121122122112121111112121122112221111111111111111111111", "positions_angstrom": [[0.651, 2.635, 10.983], [0.858, 0.258, 6.848], [0.683, 7.931, 6.5], [0.767, 7.976, 8.13], [4.108, 8.606, 11.785], [5.648, 7.048, 6.755], [1.409, 3.101, 6.913], [5.204, 3.431, 11.89], [6.904, 7.275, 5.702], [0.601, -0.116, 13.267], [10.047, 9.257, 12.68], [8.52, 2.298, 8.375], [0.857, -0.211, 14.825], [5.593, 0.253, 12.239], [2.857, 6.079, 8.22], [2.014, 10.337, 12.391], [9.472, 6.057, 15.748], [4.742, 2.971, 10.485], [8.762, 7.794, 11.231], [1.861, 7.805, 12.907], [10.346, 3.455, 6.655], [1.143, 9.414, 5.966], [10.213, 1.175, 12.844], [9.208, 9.319, 11.296], [4.306, 6.373, 6.099], [8.108, 4.556, 7.154], [7.948, 8.412, 7.787], [8.141, 2.042, 5.902], [8.001, 10.382, 11.328], [7.658, 2.605, 9.729], [9.678, 3.577, 13.173], [8.143, 5.343, 11.747], [4.85, 7.169, 11.675], [8.178, 8.204, 6.166], [6.434, 0.158, 10.954], [1.36, 10.481, 8.371], [1.685, 6.778, 5.972], [1.944, 8.685, 10.334], [6.193, 9.614, 9.722], [5.105, 6.551, 13.152], [8.206, 0.493, 6.456], [6.148, 6.028, 7.903], [4.432, 6.356, 14.701], [6.993, 0.261, 7.551], [6.078, 9.738, 18.031], [2.492, 8.823, 11.877], [1.627, 2.932, 8.5], [8.802, 3.104, 6.979], [10.048, 9.651, 9.966], [5.395, 8.51, 7.484], [6.852, 3.969, 9.405], [8.573, 2.481, 11.026], [2.083, 4.625, 10.352], [9.749, 0.4, 6.97], [2.838, 5.842, 6.626], [1.904, 3.017, 10.08], [7.797, 6.562, 10.856], [6.298, 7.187, 10.951], [6.639, 9.308, 8.219], [1.596, 1.596, 6.28], [9.896, 2.524, 12.022], [2.412, 4.269, 6.34], [3.91, 6.338, 10.669], [6.236, 1.719, 10.074], [9.667, 7.594, 5.977], [8.064, 9.692, 5.461], [3.346, 5.335, 9.587], [0.899, 9.18, 9.221], [7.376, 5.182, 8.471], [8.271, 6.179, 9.326], [2.969, 5.728, 14.584], [3.278, 2.184, 10.49], [4.657, 5.816, 22.182], [4.327, 7.565, 23.993], [3.178, 9.316, 23.567], [7.136, 4.066, 23.946], [8.468, 3.996, 19.941], [9.58, 7.569, 23.99], [7.178, 9.319, 21.987], [0.879, 3.35, 17.313], [0.514, 0.566, 22.46], [9.04, 4.782, 16.673], [5.771, 4.065, 22.468], [7.598, 0.381, 15.721], [3.181, 2.315, 23.564], [1.883, 4.071, 23.943], [4.354, 7.803, 15.413], [7.184, 5.81, 21.985], [6.78, 2.507, 17.964], [6.947, 9.49, 19.776], [4.654, 2.316, 22.174], [4.653, 9.318, 22.182], [9.906, 5.819, 22.177], [1.882, 0.566, 23.933], [9.579, 4.071, 23.993], [2.129, 9.284, 19.917], [3.138, 7.578, 19.465], [8.434, 5.816, 23.57], [5.769, 0.568, 22.472], [9.577, 0.562, 23.988], [8.433, 2.317, 23.575], [5.925, 3.791, 20.346], [1.929, 2.32, 21.98], [4.069, 2.248, 19.945], [1.991, 4.519, 16.069], [7.184, 2.316, 21.989], [0.887, 9.395, 18.205], [9.905, 2.32, 22.185], [3.138, 0.469, 19.581], [9.834, 0.253, 19.017], [9.899, 9.316, 22.172], [7.138, 7.566, 23.939], [10.029, 4.238, 18.563], [1.929, 9.313, 21.98], [1.933, 5.815, 21.98], [7.439, 2.332, 19.828], [7.168, 5.607, 19.854], [4.323, 0.57, 23.992], [5.327, 4.016, 17.079], [3.181, 5.815, 23.568], [5.777, 2.739, 15.56], [6.011, 0.959, 16.716], [2.172, 5.662, 19.859], [3.278, 4.072, 20.0], [0.614, 4.38, 20.26], [8.295, 0.525, 20.219], [0.52, 4.07, 22.466], [5.535, 5.448, 15.457], [1.886, 7.568, 23.937], [8.507, 6.402, 14.506], [0.971, 5.923, 18.149], [8.432, 9.315, 23.569], [7.135, 0.57, 23.948], [10.18, 7.563, 18.508], [6.288, 7.568, 20.183], [4.326, 4.062, 23.987], [0.518, 7.57, 22.462], [5.767, 7.567, 22.468], [9.449, 2.081, 18.402], [5.787, 0.836, 20.328], [6.224, 5.479, 18.153], [8.722, 8.996, 18.859], [3.55, 4.985, 17.24], [4.455, 0.26, 15.773], [8.886, 6.208, 19.048], [0.477, 5.678, 15.17], [2.339, 1.044, 16.954], [0.137, 5.897, 12.576], [7.011, 8.692, 14.677], [9.518, 2.208, 15.598], [4.882, 7.45, 17.825], [7.005, 4.294, 13.68], [4.302, 2.383, 17.989], [1.757, 7.96, 15.333], [0.635, 0.332, 20.393], [0.687, 7.634, 20.328], [9.783, 7.485, 16.514], [2.281, 2.904, 15.083], [4.0, 1.687, 13.685], [4.383, 4.088, 9.315]]}, "run_times": ["melt and quench of 2 cells with the learned potential PET-MAD, 64 runs (160 atoms): 3,698 to 8,943 s each on 4 vCPUs (AMD EPYC, Intel Xeon).", "r²SCAN relaxation, 128 runs (160 atoms): 133 to 767 s each on 16 vCPUs (AMD EPYC, Intel Xeon).", "HSE06 single point, 4 runs (160 atoms): 456 to 1,087 s each on 16 vCPUs (AMD EPYC, Intel Xeon)."]}